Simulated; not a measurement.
{"formula": "LaAuSbS", "space_group": "R-3m", "property": "Bader charges", "method": {"name": "r²SCAN+rVV10, with Bader's analysis of the density", "program": "our DFT code", "known_error": "In our tests on over 100 crystals, our DFT code's and VASP's mean charges of an element differed by 0.01 e in the median, and by about 0.3 e at most, in perchlorates, where our DFT code's match a calculation with all the electrons."}, "notes": ["A Bader charge is not an oxidation state: in a salt it's usually smaller, and in an alloy it also counts how the atoms share the space.", "Our own script averages the atoms' charges, and gives any maximum of the density on a bond between two like atoms of a non-metal or metalloid to those atoms.", "Electrons between the atoms, as in an electride, count as an atom's unless the density has a maximum there.", "The values leave out spin–orbit coupling."], "structure": {"cell": {"a": 4.643, "c": 34.232}, "sites": [["La", "6c", 0, 0, 0.1107], ["Au", "6c", 0, 0, 0.3791], ["Sb", "6c", 0, 0, 0.2941], ["S", "6c", 0, 0, 0.1967]], "relaxed_in": "r²SCAN+rVV10", "starting_structure": "a calculated one from the Alexandria database"}, "values": {"mean_charges_e": {"La": 1.83, "Au": -0.87, "Sb": 0.28, "S": -1.24}, "mean_basin_volumes_Å3": {"La": 22.0, "Au": 28.9, "Sb": 26.3, "S": 29.3}}, "ground_state": {"method": "r²SCAN+rVV10", "program": "our DFT code", "energy_above_hull_meV_per_atom": 135, "magnetic_order": "none"}, "run_times": {"this_property": ["Our DFT code, r²SCAN+rVV10 single point with Bader charges (8 atoms, 512 k-points): 46 s on 4 vCPUs (AMD EPYC)."]}}